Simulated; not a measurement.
{"title": "Selective deposition: a molecule's loss from a full layer of EtOH [ethanol] on amorphous MoO₃ with 4.1 OH per nm² (a model of molybdenum's native oxide), by heat", "notation": "A star marks what is bound to the surface. Where an atom or a bond is called the face's, it may be the layer's.", "scope": "Only a few sorts of loss were searched, and “the by-product” is whatever leaves the layer. The molecule's going back as it came isn't among them. A step that takes a proton of the face's was tried only for a molecule with one nearby. No other isomer of what leaves was searched.", "series": [{"series": "Selective deposition: a molecule's loss from a layer of EtOH [ethanol] on each surface, by heat", "what_changes": "the surface"}, {"series": "Selective deposition: a molecule's loss from a layer of each inhibitor on amorphous MoO₃ with 4.1 OH per nm² (a model of molybdenum's native oxide), by heat", "what_changes": "the inhibitor"}], "method": {"slab": "The slab is a free film of fixed area, which a learned potential quenched from the melt, gave three split water molecules on top, and annealed. r²SCAN+rVV10 then relaxed it, and found no lower form in three anneals of 2 ps from 600 K. Its lower part is held, and its back is bare. It carries a layer of C₂H₅O from EtOH, held by O–Mo bonds, in place of some of the face's OH (EtOH + OH* → C₂H₅O* + H₂O), with 5 in the cell, or 3.4 per nm². Learned potentials proposed that packing, and it's full by our own criterion. For each sort of loss up to three molecules were tried, from the half that the potential finds better held (or the nearest pairs, for a disulfide), and the easiest is given. A weaker one may go sooner, and the last ones later. For this record DFT relaxed all but the 43 held atoms of the slab's 135 (Mo₂₄C₁₀H₂₆O₇₅), in a periodic cell of 13.00 by 13.00 Å at 120° (1.46 nm²) that is 30 Å high.", "dft": "Plane-wave PAW DFT, with a cutoff of 540 eV (around which the plane waves fade out), the Γ point alone, Gaussian smearing of 0.01 eV and a dipole correction. Each gas is one molecule in a box, at the same cutoff. Structures were converged on r²SCAN+rVV10's own forces, to 0.03 eV/Å unless a doubt says otherwise, by our optimiser, in which a learned potential only chooses the next point. Each energy is then a single point with a search for lower electronic states, magnetic ones included. The values in HSE06-D3(BJ), optB88-vdW, rev-vdW-DF2 and ωB97M-V are such single points on r²SCAN+rVV10's structures, and not those methods' own minima or saddles. ωB97M-V was run only where r²SCAN+rVV10 gives the slab a gap of over 1.2 eV in all the states concerned.", "search_for_reactions": "The sorts of reaction were chosen by rule, from the molecule's groups and the face's sites. Each was searched with the potential PET-MAD (PET-MAD-S 1.6, learned from r²SCAN without spin), with D3(BJ) added, from many conformers at a few sites of each kind, by climbing from half-made bonds and by driving them. DFT followed the likeliest paths of the likeliest sorts, going by their tops and by how firmly their products are held. A product is its own path's, where one was joined, and a lower one may lie at another site. No barrier was searched for between the layer and a path's own start. A lower path, or another reaction altogether, may exist.", "warnings": "The optimiser's points go through the program's interface for dynamics, which can warn of a trajectory's energy whenever the search jumps to an unrelated structure. A real change of electronic state at a given structure shows against its single point, and is then listed as a doubt.", "states": "All of these are r²SCAN+rVV10's, unless a key names another method. An atom's number is its place in the cell, and a bonded neighbour is any atom within about 1.3 times the sum of the covalent radii, which at a saddle can be a mere contact. Atoms' moments are Hirshfeld's. A slab's gap and edges are those of the whole thin slab at its k-points, surface states and underside included, so they aren't the material's own. The dipole is the whole cell's, and is positive where its positive end is on top. Positions are those of the molecule and the atoms that hold it, with the vacuum along +z."}, "known_errors": ["This method's transition states missed our check against measurements: r²SCAN+rVV10 put 18 of 19, mostly of small molecules on silicon and metals, lower against the gas than experiments do, and was off by 0.38 eV on average (76% of their mean size, or 3.7 decades in a rate at 250 °C), and rev-vdW-DF2 by 0.30 eV (59%). A second check judged r²SCAN+rVV10's mean errors by pass marks that we fixed beforehand. Its measurements are mostly of small molecules, and its desorptions mostly of weakly bound ones, near 200 K. The 55 free-energy barriers to desorption from metals were 22% off, mostly too high, which passes, but is no better than guessing one value for all (rev-vdW-DF2 was 30% off, mostly too low, and misses). Without Au and Ag r²SCAN+rVV10's error is 32%, which would miss. The 31 on bare oxides and graphite were 18% off, which passes (rev-vdW-DF2 was 29% off, and misses). The 20 prefactors of desorption were 1.5 decades off, mostly too high, which only just passes, but is no better than guessing one value for all. The 16 free-energy barriers to a first reaction on metals were 26% off, mostly too low, which misses (rev-vdW-DF2 was 26% off, mostly too low, and misses). The 14 free-energy barriers to a layer's decomposition on metals were 51% off, mostly too high, which misses, and is no better than guessing one value for all (rev-vdW-DF2 was 50% off, and misses). The worst was four times too high, in a perfect layer that left its fragments no free site, and 3 more layers gave no value. The 10 chances that a precursor reacts at a collision were 4.2 decades off, too high in 8, which misses, and is no better than guessing one value for all (rev-vdW-DF2 was 4.0 decades off, too high in 8, and misses). About half of those references are our estimates from the dose that saturates a face, whereas the calculation is for its best site. The 12 chances that H₂ or CH₄ reacts at a collision with a metal were 1.6 decades off, too high in 12, which passes (rev-vdW-DF2 was 1.0 decades off, too high in 10, and passes). The 43 full layers' densities were 27% off, which misses. On metals the outcome was right for 42 of 43 molecules that react on heating, and 18 of 27 that leave whole, which misses. Another 5 of its slowest cases hadn't ended. No rate was checked for a precursor of Mo, Ru or Hf, on a native oxide, or for any precursor on a layer.", "Outside the rates, energies are electronic ones, extrapolated to no smearing, with no zero-point, thermal or entropy terms and no spin–orbit coupling. They hold for this slab and coverage, and the slab's size wasn't varied for this case.", "The layer is one small, perfect patch, and its neighbours' rearranging adds noise to every energy. A molecule beside a gap, a step or an earlier loss may go much sooner. One that has made further bonds to the face or to its neighbours, which this layer leaves out, may go much later.", "These are calculated steps on ideal slabs, and no forecast of whether or where a film grows, even where the methods agree. A rule that we built on such steps called 22 of 50 published cases of selective deposition rightly (44%), where always saying “no selectivity” gets 25."], "doubts": ["This is one patch of 1.5 nm² of one glass, whose sites differ from each other and from other patches'. It has a hollow about 5 Å deep. All of its Mo is Mo(VI), where a real native oxide has lower oxides and the metal beneath it, which can take or give electrons.", "Some of these results are doubtful; see the notes after them."], "reactions": [{"sort": "loss of a β hydrogen", "equation": "C₂H₅O* → C₂H₄O + H*", "outcome": "DFT joined no sound path from the reactants to the product. Nor did it find a saddle near the proposed top.", "doubts": ["Some of these results are doubtful; see the notes after them."], "values": [{"quantity": "energy of the constrained top, from the surface before it", "eV": {"r²SCAN+rVV10": 1.17, "HSE06-D3(BJ)": 1.19, "optB88-vdW": 1.09, "rev-vdW-DF2": 1.07}, "agreement": "The slab's 4 methods with dispersion agree on the sign, and span 0.12 eV, or 10% of r²SCAN+rVV10's value."}, {"quantity": "reaction energy with the by-product in the gas, from the surface before it", "eV": {"r²SCAN+rVV10": 1.26, "HSE06-D3(BJ)": 0.96, "optB88-vdW": 1.59, "rev-vdW-DF2": 1.47}, "agreement": "The slab's 4 methods with dispersion agree on the sign, and span 0.63 eV, or 50% of r²SCAN+rVV10's value."}], "notes": ["HSE06-D3(BJ)'s values are less sure, since the program warned of the surface before the step, the surface after the step and the constrained top (dispersion reference change)."], "states": [{"state": "the constrained top", "lengths_Å": {"C105–H111": 1.48, "H111–O42": 2.41, "O106–Mo71": 1.85}, "bonded_neighbours_Å": {"O42": "Mo75 1.69", "Mo71": "O37 1.68, O114 1.82, O106 1.85, O18 2.06, O7 2.06, O60 2.20", "C105": "H110 1.09, O106 1.38, C104 1.50", "O106": "C105 1.38, Mo71 1.85", "H111": "none"}, "bader_charges_e": {"O42": -0.82, "Mo71": 2.83, "C105": 0.52, "O106": -1.08, "H111": 0.03}, "gap_eV": {"r²SCAN+rVV10": 1.63, "HSE06-D3(BJ)": 2.42}, "dipole_e_Å": 1.14}, {"state": "the surface after the step", "is": "a minimum", "lengths_Å": {"H102–O3": 0.97}, "bonded_neighbours_Å": {"O3": "H102 0.97, Mo12 2.07, Mo16 2.11", "Mo16": "O13 1.69, O25 1.76, O122 2.05, O3 2.11, O77 2.12, O19 2.54", "Mo55": "O9 1.69, O69 1.75, O7 1.78, O77 1.93, O19 2.51", "H102": "O3 0.97"}, "bader_charges_e": {"O3": -1.23, "Mo16": 2.51, "Mo55": 2.72, "H102": 0.63}, "moments_muB": {"cell": 0.0, "Mo44": -0.71, "Mo16": 0.63}, "gap_eV": {"r²SCAN+rVV10": 0.37, "HSE06-D3(BJ)": 1.25}, "band_edges_from_the_vacuum_eV": {"r²SCAN+rVV10": {"highest_filled": -4.63, "lowest_empty": -4.26}, "HSE06-D3(BJ)": {"highest_filled": -5.29, "lowest_empty": -4.04}}, "dipole_e_Å": 1.53, "other_bonds_since_the_reactants": "O3–Mo16, Mo12–O122 and Mo16–O19 formed"}], "positions_Å": {"the constrained top": "O7 0.61 -0.74 16.68; Mo16 4.43 -2.99 16.08; O18 -0.88 -2.00 14.82; O37 -1.49 -2.33 17.42; O42 0.00 3.24 15.51; Mo55 2.32 -0.35 16.39; O60 -1.05 0.70 15.08; Mo71 -1.44 -0.94 16.49; Mo75 -0.57 2.21 14.30; C96 2.95 -3.05 19.49; C97 2.12 -2.91 18.24; O98 2.87 -2.22 17.21; H99 3.23 -2.07 19.88; H100 3.85 -3.63 19.30; H101 2.37 -3.58 20.25; H102 1.83 -3.88 17.84; H103 1.22 -2.33 18.41; C104 -0.11 0.97 19.68; C105 -0.78 1.39 18.40; O106 -1.48 0.36 17.81; H110 -1.44 2.25 18.50; H111 0.26 1.88 17.47; O114 -3.22 -0.83 16.09", "the surface after the step": "O7 1.00 -0.90 16.87; O18 -0.61 -2.00 14.93; O37 -1.30 -2.29 17.52; O42 0.20 3.21 15.26; O60 -0.88 0.65 15.13; Mo71 -1.23 -0.93 16.52; Mo75 -0.50 2.12 14.18; C104 -0.02 1.78 19.39; C105 -0.66 1.67 18.03; O106 -1.17 0.36 17.83; H110 -1.51 2.36 17.93; H111 0.05 1.91 17.23; O114 -3.00 -0.83 16.12"}, "notes_on_the_results": {"doubts": ["Its top is no saddle, but a structure on the way that stands in for one, so it's rough."]}}, {"sort": "loss of an alkene", "equation": "C₂H₅O* → C₂H₄ + OH*", "outcome": "DFT joined no sound path from the reactants to the product. Nor did it find a saddle near the proposed top.", "doubts": ["Some of these results are doubtful; see the notes after them."], "values": [{"quantity": "energy of the constrained top, from the surface before it", "eV": {"r²SCAN+rVV10": 1.48, "HSE06-D3(BJ)": 1.62, "optB88-vdW": 1.41, "rev-vdW-DF2": 1.39, "ωB97M-V": 1.83}, "agreement": "The slab's 5 methods with dispersion agree on the sign, and span 0.44 eV, or 30% of r²SCAN+rVV10's value."}, {"quantity": "reaction energy with the by-product in the gas, from the surface before it", "eV": {"r²SCAN+rVV10": 1.05, "HSE06-D3(BJ)": 1.05, "optB88-vdW": 1.07, "rev-vdW-DF2": 0.95, "ωB97M-V": 0.96}, "agreement": "The slab's 5 methods with dispersion agree on the sign, and span 0.12 eV, or 11% of r²SCAN+rVV10's value."}], "notes": ["HSE06-D3(BJ)'s values are less sure, since the program warned of the surface before the step, the surface after the step and the constrained top (dispersion reference change)."], "states": [{"state": "the constrained top", "lengths_Å": {"H124–O13": 1.25, "O122–C121": 2.05, "C120–H124": 1.33}, "bonded_neighbours_Å": {"O13": "H124 1.25, Mo16 1.77", "C120": "H123 1.09, H125 1.09, H124 1.33, C121 1.39", "C121": "H127 1.08, H126 1.08, C120 1.39", "O122": "Mo16 1.74", "H124": "O13 1.25, C120 1.33"}, "bader_charges_e": {"O13": -0.91, "C120": -0.14, "C121": 0.07, "O122": -0.84, "H124": 0.41}, "gap_eV": {"r²SCAN+rVV10": 2.09, "HSE06-D3(BJ)": 3.05}, "dipole_e_Å": 1.23}, {"state": "the surface after the step", "is": "a minimum", "lengths_Å": {"H124–O122": 0.98}, "bonded_neighbours_Å": {"O122": "H124 0.98, Mo16 1.87", "H124": "O122 0.98"}, "bader_charges_e": {"O122": -1.1, "H124": 0.63}, "gap_eV": {"r²SCAN+rVV10": 2.1, "HSE06-D3(BJ)": 3.03}, "band_edges_from_the_vacuum_eV": {"r²SCAN+rVV10": {"highest_filled": -7.36, "lowest_empty": -5.26}, "HSE06-D3(BJ)": {"highest_filled": -8.1, "lowest_empty": -5.07}}, "dipole_e_Å": 1.09}], "notes_on_the_results": {"doubts": ["Its top is no saddle, but a structure on the way that stands in for one, so it's rough."]}}], "other_sorts_that_were_searched": [{"sort": "leaving with a proton of the face's", "equation": "C₂H₅O* + H* → EtOH", "outcome": "The potential ranked it behind those above, so DFT didn't follow it."}], "rates": {"about": "Rates are by transition-state theory, from each named method's energies on r²SCAN+rVV10's structures, with a value for each temperature. The spread is the range of the methods' logarithms. rev-vdW-DF2 and optB88-vdW are close kin, so their agreement shows little. Gases are ideal, with their translation, rigid rotation, symmetry number and spin. Calculated vibrations are r²SCAN+rVV10's harmonic ones, of the whole molecule and of the surface's light atoms that it engages. A small imaginary one counts as real, and any under 50 cm⁻¹ is raised to that. Estimated vibrations come from a rule of ours, which turns a gas's rigid motions into soft vibrations and is fitted to calculated ones, so their prefactors are only typical ones. On 919 calculated states, most of them outside that fit, it misses the free energy's thermal part by 12% on average (about 13-fold in a rate at 280 °C), and by far more with bulky ligands, so it's shifted to match a like calculated state where there is one. Every site is taken to cover 0.2 nm², to match the calculated one, to ignore its neighbours and to trap each molecule that strikes it while it's empty. Desorption follows from that by detailed balance. “At once” marks a constant over kT/h, about 10¹³ s⁻¹, where this theory fails and no spread is given. A reaction's rate is how fast an unreacted site is converted for good, if that were its only reaction. A layer's group that leaves as a molecule counts as lost only once it's in the gas. Tunnelling, other conformers and a weakly bound molecule's free gliding are left out, so the spread isn't the whole error. These are single steps on an ideal face, and not rates of growth.", "celsius": [150, 250, 350, 450], "reactions": [{"equation": "C₂H₅O* → C₂H₄O + H*", "note": "A constrained structure stands in for its transition state, so its rate is rough.", "vibrations": "calculated and estimated", "over_its_transition_state": {"log10_prefactor_per_second_at_250_C": 13.5, "arrhenius_activation_energy_eV_at_250_C": {"r²SCAN+rVV10": 1.17, "rev-vdW-DF2": 1.06, "optB88-vdW": 1.09, "HSE06-D3(BJ)": 1.18}, "log10_rate_constant_per_second": {"r²SCAN+rVV10": [-0.4, 2.2, 4.1, 5.4], "rev-vdW-DF2": [0.8, 3.2, 4.9, 6.1], "optB88-vdW": [0.5, 3.0, 4.7, 5.9], "HSE06-D3(BJ)": [-0.6, 2.1, 3.9, 5.3], "spread": [1.4, 1.1, 1.0, 0.8]}}, "log10_rate_per_site_per_second_if_it_were_the_only_reaction": {"r²SCAN+rVV10": [-0.4, 2.2, 4.1, 5.4], "rev-vdW-DF2": [0.8, 3.2, 4.9, 6.1], "optB88-vdW": [0.2, 2.9, 4.7, 5.9], "HSE06-D3(BJ)": [-0.6, 2.1, 3.9, 5.3], "spread": [1.4, 1.1, 1.0, 0.8]}}, {"equation": "C₂H₅O* → C₂H₄ + OH*", "note": "A constrained structure stands in for its transition state, so its rate is rough.", "vibrations": "estimated", "over_its_transition_state": {"log10_prefactor_per_second_at_250_C": 13.5, "log10_rate_constant_per_second": {"r²SCAN+rVV10": [-4.0, -0.7, 1.6, 3.2], "rev-vdW-DF2": [-2.9, 0.2, 2.3, 3.9], "optB88-vdW": [-3.2, 0.0, 2.2, 3.8], "HSE06-D3(BJ)": [-5.8, -2.1, 0.4, 2.2], "ωB97M-V": [-8.2, -4.1, -1.3, 0.8], "spread": [5.3, 4.3, 3.6, 3.1]}}, "log10_rate_per_site_per_second_if_it_were_the_only_reaction": {"r²SCAN+rVV10": [-4.0, -0.7, 1.6, 3.2], "rev-vdW-DF2": [-2.9, 0.2, 2.3, 3.9], "optB88-vdW": [-3.2, 0.0, 2.2, 3.8], "HSE06-D3(BJ)": [-5.8, -2.1, 0.4, 2.2], "ωB97M-V": [-8.2, -4.1, -1.3, 0.8], "spread": [5.3, 4.3, 3.6, 3.1]}}]}, "notes_on_the_results": {"doubts": ["The layer is crowded, in that its weakest molecule gains 0.3 eV less than a lone one in r²SCAN+rVV10. Any one molecule's loss can relieve that, so a fast loss may only thin the layer.", "D3's coefficients for Mo switch near these structures, by a step of about 0.17 eV for each such atom, so HSE06-D3(BJ)'s values are less sure."]}, "run_times": ["r²SCAN+rVV10 relaxation, with the learned potential PET-MAD choosing the steps, 6 runs (128 to 135 atoms): 510 to 2,616 s each on 16 vCPUs (AMD EPYC, Intel Xeon).", "r²SCAN+rVV10 single point, with a search for lower electronic states, 9 runs (128 to 135 atoms): 195 to 1,599 s each on 16 vCPUs (AMD EPYC, Intel Xeon).", "search for the step's paths with the learned potential PET-MAD and D3(BJ), 3 runs (135 atoms): 2,225 to 4,112 s each on 32 vCPUs (AMD EPYC, Intel Xeon).", "r²SCAN+rVV10 search for saddles and their ends in the DFT code, with the learned potential PET-MAD choosing the steps, 2 runs (135 atoms): 16,863 to 19,236 s each on 16 vCPUs (AMD EPYC, Intel Xeon).", "search for the lowest product with the learned potential PET-MAD and D3(BJ), 2 runs (135 atoms): 563 to 630 s each on 32 vCPUs (Intel Xeon).", "r²SCAN+rVV10 relaxation of a molecule in the DFT code, with the learned potential PET-MAD choosing the steps, 2 runs (6 to 7 atoms): 51 to 76 s each on 8 vCPUs (Intel Xeon).", "r²SCAN+rVV10 single point of a molecule in the DFT code, with a search for lower electronic states, 2 runs (6 to 7 atoms): 50 to 136 s each on 8 vCPUs (Intel Xeon).", "r²SCAN+rVV10 search near a path's top in the DFT code, with the learned potential PET-MAD choosing the steps, 2 runs (135 atoms): 1,439 to 1,614 s each on 16 vCPUs (Intel Xeon).", "rev-vdW-DF2 single point, with a search for lower electronic states, 5 runs (128 to 135 atoms): 61 to 269 s each on 16 vCPUs (AMD EPYC, Intel Xeon).", "optB88-vdW single point, with a search for lower electronic states, 5 runs (128 to 135 atoms): 64 to 317 s each on 16 vCPUs (AMD EPYC, Intel Xeon).", "HSE06-D3(BJ) single point, with a search for lower electronic states, 5 runs (128 to 135 atoms): 538 to 1,382 s each on 16 vCPUs (AMD EPYC, Intel Xeon).", "ωB97M-V single point, with a search for lower electronic states, 4 runs (129 to 135 atoms): 1,787 to 5,715 s each on 16 vCPUs (AMD EPYC, Intel Xeon).", "rev-vdW-DF2 single point of a molecule in the DFT code, with a search for lower electronic states, 2 runs (6 to 7 atoms): 17 to 37 s each on 8 vCPUs (AMD EPYC, Intel Xeon).", "optB88-vdW single point of a molecule in the DFT code, with a search for lower electronic states, 2 runs (6 to 7 atoms): 17 to 40 s each on 8 vCPUs (AMD EPYC, Intel Xeon).", "HSE06-D3(BJ) single point of a molecule in the DFT code, with a search for lower electronic states, 2 runs (6 to 7 atoms): 19 to 42 s each on 8 vCPUs (AMD EPYC, Intel Xeon).", "ωB97M-V single point of a molecule in the DFT code, with a search for lower electronic states (6 atoms): 93 s on 8 vCPUs (Intel Xeon).", "r²SCAN+rVV10 force constants by finite differences in the DFT code, 2 runs (128 to 135 atoms): 426 to 688 s each on 16 vCPUs (AMD EPYC).", "r²SCAN+rVV10 force constants by finite differences in the DFT code (7 atoms): 142 s on 8 vCPUs (AMD EPYC)."]}